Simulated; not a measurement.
{"formula": "Co3NiAs12", "space_group": "R-3", "property": "orbital make-up of the electronic states", "method": {"name": "r²SCAN, with Löwdin's projections of the states", "program": "our DFT code", "known_error": "In our tests on 61 crystals, our DFT code and VASP agreed within 0.05 eV on a centre and 1 point on a share nine times in ten, but another choice of orbitals often changes a share by 10 to 60% of itself, and typically moves a centre by 0.1 eV, or by 0.3 for an early metal's d and 0.7 for a metal's p."}, "notes": ["Our DFT code projects the states on free atoms' orbitals, made orthogonal by Löwdin's method, and our own script averages over energy, so counts and shares are approximate.", "A shell's centre is the mean energy of the middle 80% of its filled states, over all its element's atoms, and its marks are the means around their 10% and 90% points. Its count includes its share of the bonds, so a formally empty shell has one too.", "Energies are from the Fermi level, and states are counted down to −12 eV, or −17 for As 4s and As 4p. A shell may have gaps between its marks, so its centre is a mean and needn't be a level. Weight in a distant band can pull a mark far out, and the centre too.", "Densities of states are of both spins, and are converged to about 5%, except beside narrow peaks and in dips. Those at the Fermi level are averaged over about 0.1 eV, so beside a steep edge they take in its tail.", "The rest of the states lies in shells that aren't named, such as most elements' outer s, or in no orbital, as between the atoms. Most metals' empty p shells aren't projected on, so their neighbours' counts and shares take in part of that weight.", "The remaining notes are on the crystal's structure and ground state.", "r²SCAN puts the magnetic metals Cr, Fe and Co too low in energy beside many of their compounds, so one that has been made can seem unstable, most of all where that element is among its competing phases."], "caution": "The crystal's structure or ground state is in some doubt; see the notes after the results.", "values": {"filled_shells": {"Co 3d": {"electrons_per_atom": 7.9, "centre_eV": -2.61, "lower_mark_eV": -4.5, "upper_mark_eV": -1.6}, "Ni 3d": {"electrons_per_atom": 8.7, "centre_eV": -3.28, "lower_mark_eV": -4.8, "upper_mark_eV": -2.2}, "As 4s": {"electrons_per_atom": 1.7, "centre_eV": -11.66, "lower_mark_eV": -14.5, "upper_mark_eV": -6.6}, "As 4p": {"electrons_per_atom": 3.4, "centre_eV": -4.28, "lower_mark_eV": -9.1, "upper_mark_eV": -1.8}}, "states_at_the_fermi_level_per_eV_per_atom": 0.29, "mean_states_per_eV_per_atom_in_ranges_from_the_fermi_level": {"−1.5 to 0 eV": 0.16, "−0.3 to 0 eV": 0.19, "0 to 0.3 eV": 0.4, "0 to 1.5 eV": 0.48}, "shares_at_the_fermi_level_percent": {"As 4p": 35, "Co 3d": 34, "Ni 3d": 15, "As 4s": 13, "the rest": 3}, "states_at_the_fermi_level_per_eV_per_atom_of_its_element": {"Co 3d": 0.53, "Ni 3d": 0.71, "As 4s": 0.051, "As 4p": 0.14}}, "structure": {"cell": {"a": 11.657, "c": 7.119}, "sites": [["Co", "9d", 0.5, 0, 0.5], ["Ni", "3b", 0, 0, 0.5], ["As", "18f", 0.0137, 0.1805, 0.3279], ["As", "18f", 0.0555, 0.6031, 0.794]], "relaxed_in": "r²SCAN", "starting_structure": "a guess, made by putting other elements into another crystal's structure, and relaxing or resizing it with learned potentials"}, "ground_state": {"method": "r²SCAN", "program": "our DFT code", "energy_above_hull_meV_per_atom": 15, "magnetic_order": "ferromagnetic", "kind_of_order_is_decided_in_this_method": false}, "notes_on_the_results": {"notes": ["Within 1.5 eV of the Fermi level the density of states, per eV and atom and averaged over about 0.1 eV, is highest (0.77) at the lower end of that range. Within 1.5 eV of the Fermi level it is lowest (0.007) at −0.55 eV.", "The remaining notes are on the crystal's structure and ground state.", "The magnetic order is undecided, since the lowest states are too close to rank with confidence. DFT often gives a metal weak moments that the real one lacks, so this one's may not be real."]}, "run_times": {"this_property": ["Our DFT code, r²SCAN single point with density of states (16 atoms, 6×6×6 k-mesh, 12×12×12 k-mesh for the density of states, spin-polarised): 2.2 min on 16 vCPUs (AMD EPYC)."]}}